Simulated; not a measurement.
{"formula": "La2Pd4As3Te", "space_group": "P-4m2", "property": "electric field gradients and quadrupole couplings", "method": {"name": "r²SCAN", "program": "dft", "known_error": "In our tests on 74 crystals, 83 quadrupole couplings of various elements lay typically 10% from the measured ones, and within 25% four times in five, though small ones can be far off."}, "notes": ["Spin–orbit coupling is left out, which can move the gradients at and beside Te. In our tests it moved some heavy elements' by next to nothing, and Bi's in Bi₂Se₃ by over half."], "caution": "Some of these results are doubtful; see the notes after them.", "values": {"sites": null}, "structure": {"cell": {"a": 4.522, "c": 10.156}, "sites": [["La", "2g", 0, 0.5, 0.2342], ["Pd", "1a", 0, 0, 0], ["Pd", "1b", 0.5, 0.5, 0], ["Pd", "2g", 0, 0.5, 0.633], ["As", "1c", 0.5, 0.5, 0.5], ["As", "2g", 0, 0.5, 0.8751], ["Te", "1d", 0, 0, 0.5]], "relaxed_in": "r²SCAN", "starting_structure": "a calculated one from the Alexandria database"}, "ground_state": {"method": "r²SCAN", "program": "dft", "energy_above_hull_meV_per_atom": 124, "magnetic_order": "none"}, "notes_on_the_results": {"notes": ["The gradients are for atoms at rest. Vzz is the tensor's principal value of largest size, in 10²¹ V/m², and η its asymmetry. C_Q is the size of eQVzz/h, for ⁷⁵As, which has spin 3/2 and Q = +311 mb (Stone, IAEA, INDC(NDS)-0833, 2021). A site's number counts its element's sites in the structure's order. None is given as a value, since a gradient at As didn't settle.", "At As1, Vzz = −13.6 along c and η = 0, so ⁷⁵As has C_Q = 102 MHz and its NQR line at 51.1 MHz.", "The gradient at As2 didn't settle, since its Vzz of about −0.24 changes by 0.10 on a coarser mesh of k-points.", "By Löwdin's projections, As1's p orbital along the axis of Vzz holds 1.35 electrons, and the two across it 1.12 each on average. These counts move charge from anions to cations, so they compare only between sites with like neighbours, and to about 0.03 electron. In our tests such counts followed large changes of a gradient, but not always those of about 10%.", "Vzz at other sites: La −0.98 (with η = 0.81, so of unsure sign), Pd1 +1.01, Pd2 +1.31, Pd3 −3.25, Te −18.8. Vzz at Pd is unsure, since it's what is left of large parts that cancel, on which our codes have disagreed.", "At another element's site that isn't called unsure, a coarser mesh of k-points may change the gradient by up to a quarter, or by 0.04 × 10²¹ V/m² where it is small."]}, "run_times": {"this_property": ["r²SCAN single point with electric field gradients, 2 runs (10 atoms): 23 s (968 k-points) and 51 s (1,960 k-points) on 16 vCPUs.", "r²SCAN single point (10 atoms, 432 k-points): 46 s on 4 vCPUs (AMD EPYC).", "Together these used 23 vCPU-minutes."]}}